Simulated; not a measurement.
{"material": "amorphous SiO₂/largely crystalline HfO₂ with an oxide layer of 75% Ac and 25% Y", "family": "dipole layers between amorphous silica and largely crystalline hafnia", "design": {"dopant": "Y", "codopant": "Ac", "share": 75}, "added_cations_1e14_per_cm2": {"Ac": 5.44, "Y": 1.81}, "method": "Learned potentials made this structure. NEP89 quenched the two films, and PET-MAD relaxed them, and then, with every mass set to 25 u, melted the middle of the stack at 5000 K, held it at 3200 K for 4.5 ps, cooled it to 1400 K in 9 ps and then to 100 K, and relaxed it. r²SCAN at 500 eV (PAW, Γ point, dipole correction) then relaxed it for up to 12 steps, towards 0.12 eV/Å. Atoms tagged 0 stayed where the potentials put them, and those tagged 2 moved as one body. The undoped stacks' and crystalline oxides' values were calculated beforehand in the DFT code, with the same PAW files. A threshold shift is the vacuum step of a blank, which is the same stack with a layer of HfO₂, less this stack's.", "check_against_measurements": "This method missed its check: for six elements, differences between mean shifts were 0.32 V off, where 0.25 was allowed and predicting no change gives 0.44. That supports a large change's direction, and not its size. The other quantities are unchecked. No measured shift was compared for Ac. Measured with Y alone, in other stacks: −0.14 V for 0.1 nm of its oxide, and −0.22 V for 0.7 nm (Zheng et al., IEEE Transactions on Electron Devices, 2022).", "limits": "There is no silicon channel, gate metal or fixed charge, and the layer was put at the interface by hand. The potentials have no explicit long-range electrostatics. PET-MAD's energies favour large dipoles more than r²SCAN's do, so it probably exaggerates differences between layers. The slab's free faces can set its gap. The melt's height is fixed by an assumed volume for each oxide, which the added thickness mostly repeats.", "note": "This is one small glass. Its step scatters from glass to glass by 0.6 to 1.2 V, depending on the layer, so only the mean of many is a prediction. A state's shares are as the DFT code divides it among the atoms, and another division would give other shares.", "zero_of_the_shifts": "The blank only adds HfO₂ to HfO₂, which should shift nothing, yet its vacuum step lies 0.26 ± 0.05 V from that of the stack with no layer, for an unknown cause. So the zero of these shifts is unsure by about that much, and those from the blank were mostly more negative than the measured ones.", "threshold_shift_of_all_cells_V": {"mean": -0.555, "standard_error": 0.07, "cells": 128, "mean_from_the_stack_with_no_layer": -0.291}, "r2SCAN": {"vacuum_step_hafnia_less_silica_eV": -1.067, "slab_gap_eV": 4.289, "highest_filled_state_shares": {"Si": 0.0, "O": 0.95, "Hf": 0.02, "Ac": 0.02, "Y": 0.0}, "lowest_empty_state_shares": {"Si": 0.0, "O": 0.43, "Hf": 0.45, "Ac": 0.03, "Y": 0.09}, "threshold_shift_V": -1.025, "largest_force_left_eV_per_angstrom": 0.277, "dopants": {"Ac": {"effective_coordination_number": 6.1, "oxygen_bond_angstrom": 2.582, "share_of_its_oxygens_on_Si": 0.47, "share_of_its_oxygens_on_Hf": 0.57}, "Y": {"effective_coordination_number": 5.89, "oxygen_bond_angstrom": 2.298, "share_of_its_oxygens_on_Si": 0.0, "share_of_its_oxygens_on_Hf": 1.0}}, "Si_O_Si_bridges": 43, "oxygens_on_one_Si": 10, "O_O_bonds": 0}, "structure_from_the_learned_potentials": {"cell_angstrom": [10.5, 10.5, 30.0], "elements": "Si O Si Si Si O O O O Si O O Si O O O O O Si O O Si O O Si Si O Si O Si O O O O Si O O Si O Si O O O Si Si O Si Si Si O Si O O O Si O O O O O O O O Si O O O O O Si O O O Hf Hf Hf Hf Hf Hf O Hf O Hf O O O O O Hf Hf O O O O Hf O O O Hf O O O O O Hf O O O O Hf Hf Hf Hf O O O O O O O O Hf O Hf O O O Hf O O O O Hf O O O O Hf O Hf O O Hf O O O Ac Y Ac Ac O O O O O O Y Ac O Ac O O O Ac", "tags": "11110110001110111110001100100110001001000111100100111100011001000011011112122121111121212221122221111212121121221211221111211221112211222222122211111111111111111111", "positions_angstrom": [[9.406, 8.038, 12.13], [10.432, 2.116, 12.018], [5.442, 8.673, 11.062], [2.288, 7.326, 9.685], [8.864, 7.868, 6.535], [2.646, 2.44, 12.416], [1.48, 6.136, 10.495], [5.533, 2.681, 6.872], [7.373, 4.471, 6.232], [2.384, 2.802, 9.088], [4.126, 1.04, 14.585], [9.141, 3.839, 10.503], [5.299, 5.824, 11.936], [10.433, 10.126, 8.763], [4.46, 9.764, 10.417], [8.843, 1.254, 10.01], [8.884, 8.218, 10.626], [3.155, 1.551, 9.784], [7.851, 7.516, 9.558], [9.747, 3.645, 5.584], [7.304, 3.575, 8.676], [9.928, 2.061, 5.964], [4.718, 7.379, 11.765], [0.189, 9.021, 12.424], [4.35, 5.27, 8.992], [6.373, 3.944, 7.383], [2.254, 8.522, 10.819], [0.784, 9.171, 7.751], [3.167, 4.187, 8.873], [1.001, 5.977, 12.037], [0.985, 4.453, 12.495], [6.188, 0.344, 5.854], [8.029, 0.079, 7.699], [1.421, 7.861, 8.437], [1.322, 2.993, 11.773], [2.064, 2.247, 7.625], [4.922, 0.519, 8.206], [6.893, 9.053, 13.682], [10.311, 8.581, 6.614], [8.949, 4.845, 6.365], [3.718, 6.763, 9.072], [2.612, 9.618, 13.309], [6.29, 9.424, 12.225], [8.494, 4.544, 9.211], [4.584, 0.769, 9.771], [1.906, 10.106, 7.068], [2.13, 1.106, 6.491], [8.978, 2.374, 11.176], [5.07, 1.144, 6.706], [5.334, 5.141, 7.724], [2.815, 0.071, 14.664], [3.192, 9.559, 15.89], [5.536, 1.632, 10.71], [7.906, 5.93, 9.76], [7.746, 10.481, 6.093], [3.649, 1.097, 5.908], [9.071, 6.394, 5.86], [5.054, 5.056, 10.477], [6.839, 5.824, 12.377], [9.815, 1.931, 7.593], [0.899, 1.515, 5.493], [7.252, 10.425, 14.455], [9.45, 4.824, 7.922], [9.256, 0.728, 8.532], [8.181, 7.773, 8.02], [7.981, 8.925, 5.654], [4.51, 5.049, 13.133], [7.937, 2.34, 12.392], [8.751, 1.072, 5.376], [1.796, 8.619, 12.367], [6.401, 8.103, 9.895], [1.234, 3.154, 10.153], [1.568, 3.571, 20.746], [7.089, 9.11, 24.195], [5.072, 7.424, 19.408], [8.839, 6.526, 23.096], [5.336, 1.274, 23.093], [3.69, 10.442, 20.413], [5.336, 6.524, 23.097], [2.545, 4.876, 15.871], [7.54, 4.91, 20.466], [4.909, 2.995, 16.969], [5.874, 4.432, 17.82], [7.974, 8.581, 17.131], [1.835, 10.405, 24.564], [9.146, 0.934, 16.415], [0.092, 5.117, 22.617], [1.894, 0.938, 20.89], [0.088, 9.113, 24.196], [1.836, 6.524, 23.1], [0.084, 10.367, 22.611], [3.263, 8.501, 19.748], [10.358, 1.784, 18.569], [3.585, 10.362, 22.609], [0.088, 3.861, 24.197], [7.088, 2.387, 22.805], [1.835, 2.711, 24.621], [1.384, 4.778, 18.554], [8.21, 6.685, 17.458], [3.38, 0.332, 18.426], [9.022, 6.415, 20.999], [8.838, 7.962, 24.623], [1.425, 6.69, 20.902], [5.336, 10.403, 24.566], [9.144, 2.847, 17.091], [0.088, 7.643, 22.805], [0.278, 3.61, 16.395], [9.272, 3.812, 20.421], [8.835, 10.403, 24.57], [2.612, 8.936, 17.844], [8.838, 1.275, 23.095], [3.588, 9.11, 24.194], [10.311, 8.009, 20.288], [1.837, 7.964, 24.624], [5.298, 1.095, 20.928], [6.564, 5.772, 16.33], [7.089, 10.36, 22.61], [3.586, 7.637, 22.808], [5.173, 6.231, 21.025], [8.73, 9.181, 20.102], [8.85, 1.219, 20.995], [7.134, 0.082, 20.446], [0.087, 2.395, 22.803], [0.161, 2.034, 20.49], [9.976, 6.661, 18.702], [7.088, 7.637, 22.806], [8.834, 5.153, 24.567], [0.362, 5.102, 20.286], [6.947, 6.385, 19.076], [5.928, 8.217, 14.641], [5.337, 2.711, 24.62], [3.583, 5.11, 22.614], [0.934, 5.625, 16.851], [5.935, 3.85, 19.875], [7.085, 5.111, 22.612], [3.586, 2.388, 22.806], [5.335, 5.152, 24.57], [3.586, 3.859, 24.197], [8.839, 2.712, 24.623], [1.834, 1.276, 23.092], [4.651, 8.166, 17.507], [5.338, 7.962, 24.62], [7.087, 3.859, 24.195], [1.837, 5.154, 24.576], [4.321, 5.536, 18.554], [1.496, 0.932, 15.046], [5.879, 10.203, 16.621], [3.842, 4.472, 20.508], [4.979, 2.49, 12.753], [9.364, 1.105, 14.147], [8.339, 8.271, 13.331], [7.969, 4.212, 18.067], [5.693, 9.183, 20.129], [9.539, 6.088, 16.034], [7.287, 0.569, 18.522], [9.949, 6.491, 12.325], [9.312, 10.14, 18.088], [2.531, 2.596, 16.728], [1.967, 7.346, 16.777], [4.076, 6.697, 15.347], [0.729, 9.126, 18.805], [8.309, 3.102, 15.232], [1.878, 7.056, 12.947], [8.169, 5.206, 14.176]]}, "structure_after_r2SCAN": {"cell_angstrom": [10.5, 10.5, 30.0], "elements": "Si O Si Si Si O O O O Si O O Si O O O O O Si O O Si O O Si Si O Si O Si O O O O Si O O Si O Si O O O Si Si O Si Si Si O Si O O O Si O O O O O O O O Si O O O O O Si O O O Hf Hf Hf Hf Hf Hf O Hf O Hf O O O O O Hf Hf O O O O Hf O O O Hf O O O O O Hf O O O O Hf Hf Hf Hf O O O O O O O O Hf O Hf O O O Hf O O O O Hf O O O O Hf O Hf O O Hf O O O Ac Y Ac Ac O O O O O O Y Ac O Ac O O O Ac", "tags": "11110110001110111110001100100110001001000111100100111100011001000011011112122121111121212221122221111212121121221211221111211221112211222222122211111111111111111111", "positions_angstrom": [[9.342, 8.017, 12.094], [10.404, 2.081, 11.962], [5.346, 8.576, 10.991], [2.266, 7.261, 9.654], [8.864, 7.868, 6.535], [2.635, 2.432, 12.37], [1.428, 6.063, 10.422], [5.533, 2.681, 6.872], [7.373, 4.471, 6.232], [2.384, 2.802, 9.088], [4.012, 0.819, 14.617], [9.166, 3.85, 10.472], [5.448, 5.764, 11.863], [10.433, 10.126, 8.763], [4.374, 9.677, 10.334], [8.808, 1.252, 9.996], [8.807, 8.254, 10.599], [3.157, 1.545, 9.771], [7.798, 7.513, 9.545], [9.747, 3.645, 5.584], [7.304, 3.575, 8.676], [9.928, 2.061, 5.964], [4.688, 7.254, 11.712], [0.174, 8.963, 12.364], [4.35, 5.27, 8.992], [6.373, 3.944, 7.383], [2.229, 8.449, 10.757], [0.784, 9.171, 7.751], [3.167, 4.187, 8.873], [0.926, 5.929, 11.962], [0.88, 4.413, 12.456], [6.188, 0.344, 5.854], [8.029, 0.079, 7.699], [1.421, 7.861, 8.437], [1.299, 2.958, 11.752], [2.064, 2.247, 7.625], [4.922, 0.519, 8.206], [6.763, 9.027, 13.604], [10.311, 8.581, 6.614], [8.949, 4.845, 6.365], [3.718, 6.763, 9.072], [2.669, 9.533, 13.108], [6.191, 9.351, 12.126], [8.487, 4.554, 9.199], [4.553, 0.707, 9.767], [1.906, 10.106, 7.068], [2.13, 1.106, 6.491], [8.97, 2.39, 11.136], [5.07, 1.144, 6.706], [5.334, 5.141, 7.724], [2.656, -0.073, 14.483], [2.721, 9.413, 15.754], [5.559, 1.502, 10.698], [7.909, 5.932, 9.739], [7.746, 10.481, 6.093], [3.649, 1.097, 5.908], [9.071, 6.394, 5.86], [5.144, 5.028, 10.407], [6.978, 5.959, 12.281], [9.815, 1.931, 7.593], [0.899, 1.515, 5.493], [7.001, 10.46, 14.321], [9.45, 4.824, 7.922], [9.256, 0.728, 8.532], [8.181, 7.773, 8.02], [7.981, 8.925, 5.654], [4.798, 4.837, 13.042], [7.923, 2.448, 12.346], [8.751, 1.072, 5.376], [1.771, 8.52, 12.288], [6.318, 8.041, 9.81], [1.215, 3.138, 10.128], [1.749, 3.041, 20.362], [7.301, 8.583, 23.796], [5.412, 7.078, 18.896], [9.051, 5.999, 22.697], [5.548, 0.747, 22.695], [3.912, 10.008, 20.037], [5.548, 5.996, 22.698], [2.613, 4.354, 15.613], [7.737, 4.377, 19.985], [5.132, 2.394, 16.754], [6.044, 3.939, 17.454], [8.252, 8.034, 16.834], [2.047, 9.878, 24.166], [9.434, 0.363, 16.101], [0.304, 4.59, 22.218], [2.118, 0.411, 20.541], [0.3, 8.586, 23.797], [2.048, 5.997, 22.702], [0.296, 9.839, 22.213], [3.575, 8.107, 19.468], [10.733, 1.084, 18.243], [3.797, 9.834, 22.211], [0.3, 3.333, 23.799], [7.3, 1.86, 22.407], [2.047, 2.184, 24.222], [2.002, 4.505, 18.384], [8.462, 6.157, 17.058], [3.592, -0.037, 18.11], [9.232, 5.868, 20.613], [9.05, 7.434, 24.224], [1.703, 6.129, 20.566], [5.548, 9.876, 24.167], [9.194, 2.18, 17.024], [0.3, 7.116, 22.407], [0.294, 3.252, 16.706], [9.505, 3.26, 19.964], [9.047, 9.876, 24.171], [2.741, 8.492, 17.548], [9.05, 0.748, 22.696], [3.8, 8.583, 23.795], [10.492, 7.49, 20.01], [2.049, 7.437, 24.225], [5.576, 0.575, 20.569], [6.847, 5.267, 15.962], [7.301, 9.833, 22.211], [3.798, 7.109, 22.409], [5.265, 6.004, 20.575], [8.942, 8.682, 19.771], [9.091, 0.729, 20.64], [7.41, -0.305, 20.023], [0.299, 1.867, 22.404], [0.417, 1.492, 20.127], [10.244, 6.051, 18.36], [7.3, 7.11, 22.408], [9.046, 4.625, 24.168], [0.557, 4.575, 19.906], [7.222, 5.968, 18.739], [5.859, 8.139, 14.56], [5.549, 2.184, 24.221], [3.795, 4.582, 22.215], [1.124, 5.185, 16.634], [5.934, 3.562, 19.512], [7.297, 4.584, 22.213], [3.798, 1.86, 22.408], [5.547, 4.625, 24.171], [3.798, 3.332, 23.798], [9.051, 2.184, 24.224], [2.046, 0.749, 22.693], [4.69, 7.901, 17.095], [5.55, 7.435, 24.222], [7.299, 3.331, 23.796], [2.049, 4.626, 24.178], [4.638, 5.317, 17.911], [1.355, 0.863, 14.652], [5.797, 10.15, 16.523], [3.77, 4.412, 19.919], [4.99, 2.257, 12.803], [9.376, 0.669, 13.881], [8.34, 8.48, 13.278], [8.037, 3.703, 17.907], [6.073, 8.937, 19.21], [9.802, 5.653, 15.633], [7.775, 0.483, 18.194], [9.88, 6.469, 12.229], [9.57, 9.544, 17.706], [2.519, 2.124, 16.638], [2.171, 6.893, 16.514], [4.272, 6.254, 15.204], [0.913, 8.555, 18.569], [8.498, 2.654, 15.209], [1.827, 6.968, 12.867], [8.331, 4.684, 13.842]]}, "run_times": ["melt and quench of 2 cells with the learned potential PET-MAD, 64 runs (164 atoms): 2,298 to 8,428 s each on 4 vCPUs (AMD EPYC, Intel Xeon).", "r²SCAN relaxation, 128 runs (164 atoms): 363 to 3,059 s each on 16 vCPUs (AMD EPYC, Intel Xeon).", "HSE06 single point, 4 runs (164 atoms): 1,008 to 1,417 s each on 16 vCPUs (AMD EPYC, Intel Xeon)."]}